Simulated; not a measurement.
{"formula": "Mg3Cu2AgIn3", "space_group": "P-62m", "property": "plasma frequency and Fermi velocity", "method": {"name": "r²SCAN", "program": "The DFT code and BoltzTraP2 26.3.1", "known_error": "In our tests on 28 metals, its plasma frequencies missed the measured ones by 13% in the median and were mostly too high, most of all in the magnets Fe and FeSn, at 1.7 and 2.6 times the measured."}, "notes": ["BoltzTraP2 interpolated the bands from 1708 irreducible k-points. The sums over the Fermi surface are at 300 K, without spin–orbit coupling. The plasma frequency is Drude's, unscreened. All electrons are taken to have one mean free path λ, which isn't calculated. Correlations that make electrons heavier are left out."], "values": {"plasma_frequency_eV": 6.48, "rms_fermi_velocity_1e5_m_per_s": 10.1, "resistivity_times_mean_free_path_1e-16_ohm_m2": 12.5, "lowest_plasma_frequency_eV": 6.0, "highest_plasma_frequency_eV": 7.35, "resistivity_times_mean_free_path_along_best_axis_1e-16_ohm_m2": 10.2, "resistivity_times_mean_free_path_along_worst_axis_1e-16_ohm_m2": 14.1}, "structure": {"cell": {"a": 7.721, "c": 3.283}, "sites": [["Mg", "3f", 0.291, 0, 0], ["Cu", "2c", "1/3", "2/3", 0], ["Ag", "1b", 0, 0, 0.5], ["In", "3g", 0.6189, 0, 0.5]], "relaxed_in": "r²SCAN", "starting_structure": "a calculated one from the Alexandria database"}, "ground_state": {"method": "r²SCAN", "program": "dft", "energy_above_hull_meV_per_atom": 83, "magnetic_order": "none"}, "notes_on_the_results": {"notes": ["The plasma frequency is 6.00 eV in the ab plane and 7.35 along c, with a root mean square of 6.48. On their own k-mesh, these sums have 0.29 states per eV and atom at the Fermi level.", "The resistivity times λ is 14.1 × 10⁻¹⁶ Ω m² in the ab plane and 10.2 along c, with a harmonic mean of 12.5."]}, "run_times": {"this_property": ["r²SCAN single point with band energies (9 atoms, 300 k-points, bands at 56 k-points): 21 s on 4 vCPUs (AMD EPYC).", "r²SCAN single point with band energies, 9 runs (9 atoms, 300 k-points): from 13 s (bands at 132 k-points) to 29 s (bands at 854 k-points) on 16 vCPUs (AMD EPYC), summing to 3.2 min.", "BoltzTraP2, band interpolation and Boltzmann transport, 5 runs (9 atoms, 6 bands): from 11 s (56 irreducible k-points) to 37 s (1,708 irreducible k-points) on 4 vCPUs (AMD EPYC), summing to 89 s.", "Together these used 58 vCPU-minutes."]}}